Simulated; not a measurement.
{"formula": "K2AgCr2O8·2H2O", "space_group": "P-1", "property": "magnetic ground state among collinear orders", "method": {"name": "r²SCAN", "program": "dft", "known_error": "On insulators without a U in our tests, it told rightly whether a magnet has a net moment or is an antiferromagnet in 124 of 135, missed measured ordered moments by 0.4 μB on average, and gave an order to 9 of 22 that really have none. Its competing phases and elements may have used any of our builds. Put on one zero, their energies agreed within 0.13 meV per atom in nine of ten, but about one magnetic run in fifty ended in another state."}, "notes": ["The moments are spins alone, and a site's is that within a sphere whose radius is about 0.4 of its atom's shortest bond.", "A label such as O1 counts that element's sites, in the structure's order."], "caution": "Some of these results are doubtful; see the notes after them.", "structure": {"cell": {"a": 6.056, "b": 6.191, "c": 7.438, "alpha": 109.07, "beta": 95.82, "gamma": 108}, "sites": [["K", "2i", 0.3596, 0.7001, 0.2396], ["Ag", "1a", 0, 0, 0], ["Cr", "2i", 0.3007, 0.6533, 0.756], ["O", "2i", 0.0752, 0.9743, 0.2829], ["O", "2i", 0.084, 0.682, 0.8767], ["O", "2i", 0.2263, 0.3598, 0.6176], ["O", "2i", 0.337, 0.8187, 0.6255], ["O", "2i", 0.4522, 0.2652, 0.0864], ["H", "2i", 0.0566, 0.1439, 0.6902], ["H", "2i", 0.1233, 0.1331, 0.3944]], "relaxed_in": "r²SCAN", "starting_structure": "a calculated one from the Open Quantum Materials Database"}, "values": {"magnetic_order": "antiferromagnetic", "kind_of_order_is_decided_in_this_method": true, "net_moment_μB_per_formula_unit": 0.0, "site_moments_μB": {"Ag": [0.49, -0.49], "O1": [0.04, -0.04], "O2": [0.1, -0.1]}, "list_of_orders": [{"order": "the ground state's order (spins opposed in all of the Ag–Ag pairs at 6.06 Å, all at 6.19 Å and none at 7.44 Å)", "energy_meV_per_magnetic_atom": -2.6}, {"order": "spins opposed in none of the Ag–Ag pairs at 6.06 Å, all at 6.19 Å and none at 7.44 Å", "energy_meV_per_magnetic_atom": -2.5}, {"order": "spins opposed in all of the Ag–Ag pairs at 6.06 Å, all at 6.19 Å and all at 7.44 Å", "energy_meV_per_magnetic_atom": -2.3}, {"order": "spins opposed in none of the Ag–Ag pairs at 6.06 Å, all at 6.19 Å and all at 7.44 Å", "energy_meV_per_magnetic_atom": -2.3}, {"order": "parallel spins", "energy_meV_per_magnetic_atom": 0}]}, "ground_state": {"method": "r²SCAN", "program": "dft", "energy_above_hull_meV_per_atom": 9}, "notes_on_the_results": {"notes": ["By their coarse meshes of k-points, the list's energies can be several meV off.", "Spins are opposed in all of the Ag–Ag pairs at 6.06 Å and in all at 6.19 Å. The spins form alternating (1 −1 0) layers, 4.9 Å apart. With its spins parallel, the net moment is 1.00 μB per formula unit, which counts the spin outside the spheres too.", "This is the lowest state found from nine collinear starts. The list's distances and energies, per Ag, are from rougher runs with fewer k-points, on the structure relaxed from parallel spins. With the full k-points, and relaxed only where that promised a gain, this state lies 2.6 meV per Ag below parallel spins. Relaxing this order promised next to no gain, so its structure is the one to which the parallel start relaxed. The list leaves out further states, from −0.3 up.", "Without a U, the gap in r²SCAN of a compound with moments on an open d shell can be several times too narrow."]}}